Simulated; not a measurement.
{"formula": "YAlF6", "space_group": "Fm-3m", "property": "relaxed structure and formation energy", "method": {"name": "r²SCAN", "program": "dft", "known_error": "On oxides and halides in our tests, it missed measured formation enthalpies by 0.07 eV per atom and volumes by 1% on average. Its competing phases and elements may have used any of our builds. Put on one zero, their energies agreed within 0.13 meV per atom in nine of ten, but about one magnetic run in fifty ended in another state."}, "notes": ["A learned potential took the relaxation's first steps, and DFT finished it. No distortion of lower symmetry was looked for, except any that an order of spins or orbitals brings, so the crystal may be unstable against one.", "The hull is built from a list of measured and predicted phases of these elements, in the same method. Most of those were relaxed by a learned potential and then loosely by DFT, which in a few left the potential's cell as it was.", "In our tests the cohesive energies of 22 transition metals missed by 0.4 eV per atom on average, and a compound carries its elements' errors in proportion.", "The formation energy is relative to hcp Y (ferromagnetic in r²SCAN, unlike the real metal; the moments lower that metal by about 40 meV per Y atom), fcc Al and F₂ molecules.", "Our list of phases has no other structure of this formula, so none was compared.", "The gap of a halide in r²SCAN is typically 25 to 35% too narrow, by our tests."], "values": {"formation_energy_eV_per_atom": -4.135, "energy_above_hull_meV_per_atom": 43, "cohesive_energy_eV_per_atom": 5.76, "band_gap_eV": 8.17, "gap_is_direct": true, "least_direct_gap_eV": 8.17, "density_g_per_cm3": 3.04, "volume_Å3_per_atom": 15.7, "magnetic_order": "none", "dimensions_of_bonding": 3, "is_polar": false, "nearest_neighbours_Å": {"Al–F": 1.8, "Y–F": 2.17}, "neighbours": {"Y": "6 F at 2.17 Å [YF₆ octahedron]", "Al": "6 F at 1.80 Å [AlF₆ octahedron]", "F": "1 Al at 1.80 Å and 1 Y at 2.17 Å"}, "shortest_distances_of_other_pairs_Å": {"Y–Al": 3.97}, "lowest_mixture_of_other_formulas": [{"formula": "AlF3", "space_group": "R-3c", "share_of_atoms": 0.5, "formation_energy_eV_per_atom": -3.87, "structure_is_from": "the Materials Project"}, {"formula": "YF3", "space_group": "Pnma", "share_of_atoms": 0.5, "formation_energy_eV_per_atom": -4.486, "structure_is_from": "the Materials Project"}], "energy_above_that_mixture_meV_per_atom": 43}, "structure": {"cell": {"a": 7.949}, "sites": [["Y", "4a", 0, 0, 0], ["Al", "4b", 0.5, 0.5, 0.5], ["F", "24e", 0.273, 0, 0]], "relaxed_in": "r²SCAN", "before_relaxation": {"source": "a calculated one from the Alexandria database", "space_group": "Fm-3m", "cell": {"a": 8.032}, "sites": [["Y", "4a", 0, 0, 0], ["Al", "4b", 0.5, 0.5, 0.5], ["F", "24e", 0.2727, 0, 0]]}}, "notes_on_the_results": {"notes": ["Through its 6 F, Y shares corners with 6 Al. Through its 6 F, Al shares corners with 6 Y.", "The relaxed crystal is itself among the listed phases, one from Alexandria.", "No moments survive from a start with parallel spins.", "The band gap is direct, at Γ."]}, "run_times": {"relaxation_and_ground_state": ["The learned potential PET-MAD, first guess at the structure, which DFT may not use (8 atoms): 11 s on 4 vCPUs (Intel Xeon).", "r²SCAN single point, 2 runs (8 atoms): 4 s (7×7×7 k-mesh) and 6 s (4×4×4 k-mesh, spin-polarised) on 4 vCPUs (AMD EPYC).", "r²SCAN relaxation (8 atoms, 4×4×4 k-mesh, 7 steps): 6 s on 4 vCPUs (AMD EPYC).", "r²SCAN single point with band energies, 2 runs (8 atoms, 4×4×4 k-mesh): 4 s (bands at 2 k-points) and 5 s (bands at 32 k-points) on 4 vCPUs (AMD EPYC).", "Together these used 2.4 vCPU-minutes."]}}